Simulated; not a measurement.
{"formula": "Zr3TaZn8", "space_group": "R3m", "property": "electric field gradients and quadrupole couplings", "method": {"name": "r²SCAN", "program": "dft", "known_error": "In our tests on 74 crystals, none a known magnet or with a U, 83 quadrupole couplings lay typically 10% from the measured ones, but small ones can be far off, and in four salts with nearly degenerate d orbitals Fe's Mössbauer splittings were mostly 1.6 to 3 times too large."}, "notes": ["The gradients are for atoms at rest. Vzz is the tensor's principal value of largest size. A coupling is the size of eQVzz/h, for the isotope's tabulated quadrupole moment Q (Stone, IAEA, INDC(NDS)-0833, 2021). A site's number counts its element's sites in the structure's order.", "Spin–orbit coupling is left out, which can move the gradients at and beside Ta. In our tests it moved some heavy elements' by next to nothing, and Bi's in Bi₂Se₃ by over half.", "The gradients are those of the magnetic state, whose order, uneven filling of the orbitals or slight distortion can give a site a gradient or an asymmetry that the structure's symmetry forbids. Where it makes a site's atoms differ, the largest is given. An NQR line leaves out the hyperfine field of that order, which would split it.", "The remaining notes are on the crystal's structure and ground state.", "r²SCAN can give a metal moments that are too large, or that the real one lacks, and can choose the wrong order."], "caution": "Some of these results are doubtful; see the notes after them.", "values": {"sites": {"Zr1": {"Vzz_1e21_V_per_m2": 2.92, "asymmetry": 0.0, "isotope": "91Zr", "quadrupole_coupling_size_MHz": 12.4, "highest_NQR_line_MHz": 3.73}, "Zr2": {"Vzz_1e21_V_per_m2": -0.65, "asymmetry": 0.0, "isotope": "91Zr", "quadrupole_coupling_size_MHz": 2.76, "highest_NQR_line_MHz": 0.829}, "Zr3": {"Vzz_1e21_V_per_m2": -0.09, "asymmetry": 0.0, "isotope": "91Zr", "quadrupole_coupling_size_MHz": 0.374, "highest_NQR_line_MHz": 0.112}, "Ta": {"Vzz_1e21_V_per_m2": 8.18, "asymmetry": 0.0, "isotope": "181Ta", "quadrupole_coupling_size_MHz": 627, "highest_NQR_line_MHz": 134}, "Zn1": {"Vzz_1e21_V_per_m2": 3.86, "asymmetry": 0.0, "Vzz_axis": "along c", "isotope": "67Zn", "quadrupole_coupling_size_MHz": 11.4, "highest_NQR_line_MHz": 3.41}, "Zn2": {"Vzz_1e21_V_per_m2": 3.44, "asymmetry": 0.0, "Vzz_axis": "along c", "isotope": "67Zn", "quadrupole_coupling_size_MHz": 10.1, "highest_NQR_line_MHz": 3.04}, "Zn3": {"Vzz_1e21_V_per_m2": 4.31, "asymmetry": 0.1, "Vzz_axis": "at 33° to its shortest bond (to Zn)", "isotope": "67Zn", "quadrupole_coupling_size_MHz": 12.7, "highest_NQR_line_MHz": 3.81}, "Zn4": {"Vzz_1e21_V_per_m2": 4.01, "asymmetry": 0.11, "Vzz_axis": "at 36° to its shortest bond (to Zn)", "isotope": "67Zn", "quadrupole_coupling_size_MHz": 11.8, "highest_NQR_line_MHz": 3.54}}}, "structure": {"cell": {"a": 5.153, "c": 25.091}, "sites": [["Zr", "3a", 0, 0, 0], ["Zr", "3a", 0, 0, 0.1256], ["Zr", "3a", 0, 0, 0.5021], ["Ta", "3a", 0, 0, 0.6236], ["Zn", "3a", 0, 0, 0.3127], ["Zn", "3a", 0, 0, 0.8128], ["Zn", "9b", 0.166, 0.834, 0.8981], ["Zn", "9b", 0.1683, 0.8317, 0.3942]], "relaxed_in": "r²SCAN", "starting_structure": "a calculated one, made by putting other elements into a structure from the Materials Project or the Crystallography Open Database and relaxing it with the learned potential PET-OMat"}, "ground_state": {"method": "r²SCAN", "program": "dft", "energy_above_hull_meV_per_atom": 27, "magnetic_order": "antiferromagnetic"}, "notes_on_the_results": {"notes": ["At Zr1, Zr2, Zr3 and Ta, a coarser mesh of k-points may change the gradient by up to a quarter, or by 0.04 × 10²¹ V/m² where it is small."]}, "run_times": {"this_property": ["r²SCAN single point with electric field gradients, 2 runs (24 atoms, spin-polarised): 2.4 min (256 k-points) and 5.9 min (675 k-points) on 16 vCPUs (AMD EPYC)."]}}